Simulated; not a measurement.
{"formula": "La3AsO3", "space_group": "R-3", "property": "effective masses", "method": {"name": "r²SCAN without spin–orbit coupling or phonons, as the bare bands' conductivity masses, averaged over each edge's carriers at 300 K", "program": "The DFT code and BoltzTraP2 26.3.1", "known_error": "In our tests against HSE06 with spin–orbit coupling, r²SCAN's mean masses were 8% off for the electrons of 12 semiconductors and 13% off for the holes of nine, which were mostly too light."}, "notes": ["A carrier's mass is the harmonic mean over directions.", "The distance to the next band is the least at one k-point, among the states within 0.1 eV of the edge.", "Coordinates of k are in the reciprocal axes of the conventional cell."], "caution": "The crystal's structure or ground state is in some doubt; see the notes after the results.", "values": {"electron_mass_mₑ": 0.6, "electron_masses_by_direction_mₑ": {"in the ab plane": 0.49, "along c": 1.0}, "electron_density_of_states_mass_mₑ": 0.58, "effective_density_of_conduction_states_at_300_K_per_cm3": 1.1e+19, "conduction_bottom_at": "Γ", "distance_to_the_next_conduction_band_eV": 0.63, "hole_mass_mₑ": 2.6, "hole_masses_by_direction_mₑ": {"in the ab plane": 1.8, "along c": 34}, "hole_density_of_states_mass_mₑ": 7.1, "effective_density_of_valence_states_at_300_K_per_cm3": 4.8e+20, "valence_top_at": "near k = (0.64, −0.34, 0.67)", "distance_to_the_next_valence_band_eV": 0.27}, "structure": {"cell": {"a": 7.06, "c": 21.808}, "sites": [["La", "18f", 0.0031, 0.3577, 0.4031], ["As", "6c", 0, 0, 0.1665], ["O", "18f", 0.0089, 0.3212, 0.6251]], "relaxed_in": "r²SCAN", "starting_structure": "a calculated one from the Alexandria database"}, "ground_state": {"method": "r²SCAN", "program": "dft", "energy_above_hull_meV_per_atom": 83, "magnetic_order": "none"}, "notes_on_the_results": {"notes": ["The remaining notes are on the crystal's structure and ground state.", "Another structure of this formula, one built by analogy with a form of La₃SbO₃, in space group C2/m, lies 57 meV per atom below the crystal.", "At its size, the gap in r²SCAN is typically 20 to 40% too narrow, by our tests, and can be under half the real one."]}, "run_times": {"this_property": ["r²SCAN single point with band energies, 5 runs (14 atoms, 81 k-points): from 8 s (bands at 35 k-points) to 41 s (bands at 320 k-points) on 16 vCPUs (AMD EPYC), summing to 2.0 min.", "r²SCAN single point with band energies (14 atoms, 81 k-points, bands at 1 k-point): 21 s on 4 vCPUs (Intel Xeon).", "BoltzTraP2, band interpolation and Boltzmann transport (14 atoms, 3 bands, 393 irreducible k-points): 4 s on 4 vCPUs (AMD EPYC).", "Together these used 33 vCPU-minutes."]}}